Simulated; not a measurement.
{"formula": "BaSr2RuO5", "space_group": "Immm", "property": "magnetic ordering temperature, exchange couplings and magnons", "method": {"name": "r²SCAN linear response, with a classical Monte Carlo", "program": "The DFT code and UppASD 6.0.2"}, "notes": ["These values belong to the calculated collinear order, which may well not be the real one, and another order would have others.", "The spins are turned slightly, with all the electrons free to relax, and the energy is mapped on E = −Σ J e·e over pairs of unit vectors, so a positive J favours parallel spins.", "The Curie–Weiss temperature is much rougher than an ordering temperature, and can have the wrong sign where couplings compete.", "A coupling's neighbours are the number of such pairs that an atom of its first site has, on average.", "An element's sites are numbered as they come in the structure.", "The remaining notes are on the crystal's structure and ground state.", "Without a U, r²SCAN can turn an insulating oxide or halide with moments into a metal.", "r²SCAN can give a metal moments that are too large, or that the real one lacks, and can choose the wrong order."], "caution": "Some of these results are doubtful; see the notes after them.", "structure": {"cell": {"a": 3.916, "b": 5.961, "c": 11.73}, "sites": [["Ba", "2a", 0, 0, 0], ["Sr", "4j", 0.5, 0, 0.2885], ["Ru", "2c", 0.5, 0.5, 0], ["O", "2d", 0.5, 0, 0.5], ["O", "8l", 0, 0.2353, 0.3739]], "relaxed_in": "r²SCAN", "starting_structure": "a calculated one from the Alexandria database"}, "values": {"neel_temperature_K": null, "mean_field_temperature_K": 375, "curie_weiss_temperature_K": 332, "model_keeps_the_order": true, "magnon_bandwidth_meV": 218, "fastest_magnon_speed_km_per_s": 5.5, "mean_spins_with_what_they_induce_μB": {"Ru": 1.98}, "chief_couplings": [{"pair": "Ru–Ru", "distance_Å": 3.92, "neighbours": 2, "spins": "parallel", "J_meV": 55.8}, {"pair": "Ru–Ru", "distance_Å": 5.96, "neighbours": 2, "spins": "opposed", "J_meV": -3.8}, {"pair": "Ru–Ru", "distance_Å": 6.86, "neighbours": 4, "spins": "parallel", "J_meV": 0.16}, {"pair": "Ru–Ru", "distance_Å": 6.86, "neighbours": 4, "spins": "opposed", "J_meV": 0.12}, {"pair": "Ru–Ru", "distance_Å": 7.83, "neighbours": 2, "spins": "parallel", "J_meV": -7.5}, {"pair": "Ru–Ru", "distance_Å": 11.75, "neighbours": 2, "spins": "parallel", "J_meV": -3.4}]}, "ground_state": {"method": "r²SCAN", "program": "dft", "energy_above_hull_meV_per_atom": 0, "magnetic_order": "antiferromagnetic"}, "notes_on_the_results": {"notes": ["An oxide or a halide without a gap is often a false metal, whose couplings can be far from the real crystal's.", "In this calculation it is a metal. The moment on O1 (0.22 μB) counts as induced, and not as a spin. Induced moments are by Hirshfeld's partitioning.", "All of one atom's couplings add up to: Ru +97.0 meV. In such a sum each counts as positive where it favours this order. The model fades them out between 12 and 24 Å, and each sum is of the faded ones, though the chief couplings are given whole. In the model, parallel spins lie 5.6 meV per spin above this order, with the structure held.", "This order isn't quite stable in the model, but cooling it in UppASD finds nothing that is lower by a thousandth of its energy.", "In a classical Monte Carlo (UppASD) it orders at 54 K, against 375 K in mean field. In two directions or three the order has next to no stiffness against a slow twist, since its couplings are weak there, or cancel. The Monte Carlo's figure then rests on what little holds the order together, and on the shape of the sample that was simulated, so it isn't given as a value. Whether and where the real crystal orders would also depend on quantum fluctuations and on the anisotropy, which is left out.", "The magnons are from linear spin-wave theory without anisotropy. The long waves' speed in the slowest direction couldn't be settled. The higher magnons would be broadened by the electrons' spin flips.", "The response is on a k-mesh of 400 points, with a smearing of 0.1 eV.", "A metal's distant couplings converge slowly. In our test on 142 metals of up to 16 atoms, by the force theorem, a k-mesh 1.5 times as fine, with the couplings faded out by 36 Å, changed the mean-field temperature by a median 1%. It changed those stiffnesses and magnon speeds that we would give as values by a median 3%, and one in ten by over 14%, and it reversed the order's stability against small turns in 9 of the metals.", "The remaining notes are on the crystal's structure and ground state.", "The ground state leaves out spin–orbit coupling, which is strong on Ru, and can change or remove the moments, and with them the order and any gap."]}, "run_times": {"this_property": ["r²SCAN single point (18 atoms, 54 k-points, spin-polarised, light settings): 27 s on 4 vCPUs (AMD EPYC).", "r²SCAN single point with exchange couplings (18 atoms, 400 k-points, spin-polarised): 5.3 min on 16 vCPUs (Intel Xeon).", "UppASD, classical Heisenberg Monte Carlo temperature scan with the model's ground state and spin waves (2 spins and 428 couplings per cell, supercells of some thousands of spins): 3.7 min on 2 vCPUs (AMD EPYC).", "Together these used 94 vCPU-minutes."]}}